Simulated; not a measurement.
{"formula": "RhZn4Ga", "space_group": "C2/c", "property": "relaxed structure and formation energy", "method": {"name": "r²SCAN", "program": "dft", "known_error": "On alloys and other crystals with few anions or none in our tests, it missed measured formation enthalpies by 0.05 eV per atom and volumes by 1.5% on average. Its competing phases and elements may have used any of our builds. Put on one zero, their energies agreed within 0.13 meV per atom in nine of ten, but about one magnetic run in fifty ended in another state."}, "notes": ["DFT took every step of the relaxation. No distortion of lower symmetry was looked for, except any that an order of spins or orbitals brings, so the crystal may be unstable against one.", "The hull is built from a list of measured and predicted phases of these elements, in the same method. Most of those were relaxed by a learned potential and then loosely by DFT, which in a few left the potential's cell as it was.", "In our tests the cohesive energies of 22 transition metals missed by 0.4 eV per atom on average, and a compound carries its elements' errors in proportion.", "The states at the Fermi level are averaged over about 0.1 eV.", "A label such as Zn1 counts that element's sites, in the structure's order.", "The formation energy is relative to fcc Rh, hcp Zn and α-Ga.", "Our list of phases has no other structure of this formula, so none was compared."], "caution": "Some of these results are doubtful; see the notes after them.", "structure": {"cell": {"a": 5.032, "b": 14.378, "c": 4.752, "beta": 92.64}, "sites": [["Rh", "4e", 0, 0.1375, 0.25], ["Zn", "8f", 0.2343, 0.0286, 0.6296], ["Zn", "8f", 0.2479, 0.2014, 0.7581], ["Ga", "4e", 0, 0.6289, 0.25]], "relaxed_in": "r²SCAN", "before_relaxation": {"source": "a calculated one from the Alexandria database", "space_group": "C2/c", "cell": {"a": 5.076, "b": 14.623, "c": 4.833, "beta": 92.65}, "sites": [["Rh", "4e", 0, 0.1378, 0.25], ["Zn", "8f", 0.2359, 0.028, 0.6277], ["Zn", "8f", 0.2481, 0.2005, 0.7577], ["Ga", "4e", 0, 0.6306, 0.25]]}}, "values": {"formation_energy_eV_per_atom": -0.223, "energy_above_hull_meV_per_atom": 77, "cohesive_energy_eV_per_atom": 2.58, "band_gap_eV": 0.0, "states_at_fermi_level_per_eV_per_atom": 0.2, "unenhanced_sommerfeld_coefficient_mJ_per_K2_per_mol_of_atoms": 0.47, "density_g_per_cm3": 8.4, "volume_Å3_per_atom": 14.31, "magnetic_order": "none", "dimensions_of_bonding": 3, "is_polar": false, "nearest_neighbours_Å": {"Zn–Zn": 2.49, "Rh–Ga": 2.52}, "neighbours": {"Rh": "2 Ga at 2.52 Å and 10 Zn at 2.63 to 2.85 Å", "Zn1": "6 Zn at 2.51 to 2.86 Å, 2 Rh at 2.63 and 2.74 Å and 2 Ga at 2.68 and 2.71 Å", "Zn2": "5 Zn at 2.49 to 2.82 Å, 3 Rh (1 at 2.64, 1 at 2.82 and 1 at 2.85 Å) and 3 Ga (1 at 2.74, 1 at 2.81 and 1 at 2.97 Å)", "Ga": "2 Rh at 2.52 Å and 10 Zn at 2.68 to 2.97 Å"}, "lowest_mixture_of_other_formulas": [{"formula": "Rh2Zn11", "space_group": "I-43m", "share_of_atoms": 0.788, "formation_energy_eV_per_atom": -0.275, "structure_is_from": "the Materials Project"}, {"formula": "RhGa3", "space_group": "Cmcm", "share_of_atoms": 0.128, "formation_energy_eV_per_atom": -0.449}, {"formula": "Rh4Ga21", "space_group": "Cmce", "share_of_atoms": 0.084, "formation_energy_eV_per_atom": -0.308, "structure_is_from": "the Materials Project"}], "energy_above_that_mixture_meV_per_atom": 77}, "notes_on_the_results": {"notes": ["Started from a learned potential's guess instead, DFT relaxes the crystal into another form, which isn't clearly lower.", "No lower state came from starting with parallel spins.", "Its electrons could fill whole bands, but these overlap the next by at least 1.00 eV."]}, "run_times": {"relaxation_and_ground_state": ["The learned potential PET-MAD, first guess at the structure, which DFT may not use (12 atoms): 15 s on 4 vCPUs (AMD EPYC).", "r²SCAN single point, 4 runs (12 atoms): from 12 s to 18 s (both of those: 60 k-points, spin-polarised) on 4 vCPUs (AMD EPYC), summing to 57 s.", "r²SCAN single point, 11 runs: from 8 s (12 atoms, 525 k-points) to 51 s (24 atoms, 96 k-points, spin-polarised, light settings) on 16 vCPUs, summing to 3.0 min.", "r²SCAN relaxation, 6 runs (12 atoms): from 8 s (108 k-points, 5 steps) to 30 s (216 k-points, 5 steps) on 16 vCPUs, summing to 2.2 min.", "r²SCAN single point with band energies (12 atoms, 256 k-points, bands at 399 k-points): 23 s on 16 vCPUs (Intel Xeon).", "Together these used 94 vCPU-minutes."]}}